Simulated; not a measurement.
{"formula": "SrNiF4", "space_group": "Cmc2_1", "property": "magnetic ground state among collinear orders", "method": {"name": "r²SCAN+U (U = 2.4 eV on Ni)", "program": "dft", "known_error": "On oxides and halides with a U in our tests, it told rightly whether a magnet has a net moment or is an antiferromagnet in 158 of 184, missed measured ordered moments by 0.3 μB on average, and gave an order to 10 of 11 that really have none. Its competing phases and elements may have used one too. Put on one zero, their energies agreed within 0.13 meV per atom in nine of ten, but about one magnetic run in fifty ended in another state."}, "notes": ["The moments are spins alone, and a site's is that within a sphere whose radius is about 0.4 of its atom's shortest bond.", "A label such as F2 counts that element's sites, in the structure's order.", "In our tests on five chlorides and bromides, the gap in r²SCAN with a U was up to 1.5 eV too narrow. We have tested no fluoride, whose gap may be several eV too narrow."], "caution": "Some of these results are doubtful; see the notes after them.", "values": {"magnetic_order": "antiferromagnetic", "kind_of_order_is_decided_in_this_method": true, "net_moment_μB_per_formula_unit": 0.0, "site_moments_μB": {"Ni": [1.73, -1.73], "F2": [0.03, -0.03], "F3": [0.03, -0.03]}, "list_of_orders": [{"order": "the ground state's order (spins opposed in all of the Ni–Ni pairs at 3.75 Å, all at 4.00 Å and half at 5.82 Å)", "energy_meV_per_magnetic_atom": -30}, {"order": "spins opposed in half of the Ni–Ni pairs at 3.75 Å, all at 4.00 Å and half at 5.82 Å", "energy_meV_per_magnetic_atom": -27}, {"order": "spins opposed in none of the Ni–Ni pairs at 3.75 Å, all at 4.00 Å and half at 5.82 Å", "energy_meV_per_magnetic_atom": -24}, {"order": "spins opposed in all of the Ni–Ni pairs at 3.75 Å, none at 4.00 Å and none at 5.82 Å", "energy_meV_per_magnetic_atom": -6.2}, {"order": "parallel spins", "energy_meV_per_magnetic_atom": 0}]}, "structure": {"cell": {"a": 4, "b": 14.393, "c": 5.588}, "sites": [["Sr", "4a", 0, 0.1558, 0], ["Ni", "4a", 0, 0.4129, 0.0545], ["F", "4a", 0, 0.0863, 0.5695], ["F", "4a", 0, 0.2962, 0.2499], ["F", "4a", 0, 0.3364, 0.7624], ["F", "4a", 0, 0.4656, 0.3906]], "relaxed_in": "r²SCAN+U (U = 2.4 eV on Ni)", "starting_structure": "a calculated one from the Materials Project"}, "ground_state": {"method": "r²SCAN+U", "program": "dft", "energy_above_hull_meV_per_atom": 14}, "notes_on_the_results": {"notes": ["By their coarse meshes of k-points, the list's energies can be several meV off.", "Spins are opposed in all of the Ni–Ni pairs at 3.75 Å and in all at 4.00 Å. The spins form alternating (112) layers, 2.3 Å apart. The pairs that F bridges at over 140° are Ni–F–Ni at 4.00 Å (175°), all opposed.", "This is the lowest state found from ten collinear starts. The list's distances and energies, per Ni, are from rougher runs with fewer k-points, on the structure relaxed from parallel spins. With the two compared states relaxed and with the full k-points, this state lies 31 meV per Ni below parallel spins. The list leaves out further states, from −6.2 up."]}}